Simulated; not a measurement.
{"formula": "Ba6Pd2AgAu", "space_group": "R3", "property": "relaxed structure and formation energy", "method": {"name": "r²SCAN", "program": "dft", "known_error": "On alloys and other crystals with few anions or none in our tests, it missed measured formation enthalpies by 0.05 eV per atom and volumes by 1.5% on average. Its competing phases and elements may have used any of our builds. Put on one zero, their energies agreed within 0.13 meV per atom in nine of ten, but about one magnetic run in fifty ended in another state."}, "notes": ["A learned potential took the relaxation's first steps, and DFT finished it. No distortion of lower symmetry was looked for, except any that an order of spins or orbitals brings, so the crystal may be unstable against one.", "The values with spin–orbit coupling rest on a further run, with no atom moved. All the others leave it out.", "The hull is built from a list of measured and predicted phases of these elements, in the same method. Most of those were relaxed by a learned potential and then loosely by DFT, which in a few left the potential's cell as it was.", "In our tests the cohesive energies of 22 transition metals missed by 0.4 eV per atom on average, and a compound carries its elements' errors in proportion.", "The states at the Fermi level are averaged over about 0.1 eV.", "A label such as Ba1 counts that element's sites, in the structure's order.", "The formation energy is relative to bcc Ba, fcc Pd (ferromagnetic in r²SCAN, unlike the real metal; the moments lower that metal by about 10 meV per Pd atom), fcc Ag and fcc Au.", "Our list of phases has no other structure of this formula, so none was compared."], "values": {"formation_energy_eV_per_atom": -0.435, "energy_above_hull_meV_per_atom": 48, "cohesive_energy_eV_per_atom": 3.11, "band_gap_eV": 0.0, "states_at_fermi_level_per_eV_per_atom": 0.49, "unenhanced_sommerfeld_coefficient_mJ_per_K2_per_mol_of_atoms": 1.15, "density_g_per_cm3": 5.21, "volume_Å3_per_atom": 42.79, "magnetic_order": "none", "formation_energy_with_spin_orbit_eV_per_atom": -0.43, "band_gap_with_spin_orbit_eV": 0.0, "states_at_fermi_level_with_spin_orbit_per_eV_per_atom": 0.49, "dimensions_of_bonding": 3, "is_polar": true, "nearest_neighbours_Å": {"Ba–Pd": 3.21, "Ba–Au": 3.29, "Ba–Ag": 3.36}, "neighbours": {"Ba1": "2 Pd at 3.21 and 3.23 Å, 1 Au at 3.30 Å and 1 Ag at 3.38 Å", "Ba2": "2 Pd at 3.21 and 3.23 Å, 1 Au at 3.29 Å and 1 Ag at 3.36 Å", "Pd1": "6 Ba (3 at 3.21 and 3 at 3.23 Å) [octahedron]", "Pd2": "6 Ba (3 at 3.21 and 3 at 3.23 Å) [octahedron]", "Ag": "6 Ba (3 at 3.36 and 3 at 3.38 Å) [octahedron, angles 84 to 97°]", "Au": "6 Ba (3 at 3.29 and 3 at 3.30 Å) [octahedron, angles 85 to 97°]"}, "lowest_mixture_of_other_formulas": [{"formula": "Ba2Pd", "space_group": "R3m", "share_of_atoms": 0.6, "formation_energy_eV_per_atom": -0.452, "structure_is_from": "OQMD"}, {"formula": "Ba2AgAu", "space_group": "Pmc2_1", "share_of_atoms": 0.4, "formation_energy_eV_per_atom": -0.529, "structure_is_from": "OQMD"}], "energy_above_that_mixture_meV_per_atom": 48}, "structure": {"cell": {"a": 8.089, "c": 22.651}, "sites": [["Ba", "9b", 0.0028, 0.3525, 0], ["Ba", "9b", 0.0059, 0.642, 0.5016], ["Pd", "3a", 0, 0, 0.2496], ["Pd", "3a", 0, 0, 0.7473], ["Ag", "3a", 0, 0, 0.4279], ["Au", "3a", 0, 0, 0.9262]], "relaxed_in": "r²SCAN", "before_relaxation": {"source": "a calculated one from the Alexandria database", "space_group": "R3", "cell": {"a": 8.166, "c": 22.778}, "sites": [["Ba", "9b", 0.0027, 0.3519, 0], ["Ba", "9b", 0.0057, 0.6428, 0.5015], ["Pd", "3a", 0, 0, 0.2495], ["Pd", "3a", 0, 0, 0.7473], ["Ag", "3a", 0, 0, 0.4276], ["Au", "3a", 0, 0, 0.9262]]}}, "notes_on_the_results": {"notes": ["No lower state came from starting with parallel spins."]}, "run_times": {"relaxation_and_ground_state": ["The learned potential PET-MAD, first guess at the structure, which DFT may not use (10 atoms): 8 s on 4 vCPUs (AMD EPYC).", "r²SCAN single point, 2 runs (10 atoms): 19 s (98 k-points, light settings) and 58 s (25 k-points, spin-polarised) on 4 vCPUs (AMD EPYC).", "r²SCAN single point, 2 runs (10 atoms, 98 k-points, spin-polarised, light settings): 15 to 18 s each on 16 vCPUs (AMD EPYC).", "r²SCAN relaxation, 2 runs (10 atoms): 11 s (6×6×6 k-mesh, 2 steps) and 17 s (100 k-points, 5 steps) on 16 vCPUs (AMD EPYC).", "r²SCAN single point with band energies (10 atoms, 100 k-points, bands at 90 k-points): 15 s on 16 vCPUs (AMD EPYC).", "r²SCAN single point with density of states (10 atoms, 4×4×4 k-mesh, 8×8×8 k-mesh for the density of states): 16 s on 16 vCPUs (AMD EPYC).", "r²SCAN+SOC single point with density of states (10 atoms, 4×4×4 k-mesh, 8×8×8 k-mesh for the density of states): 66 s on 16 vCPUs (AMD EPYC).", "Together these used 48 vCPU-minutes."]}}